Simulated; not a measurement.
{"compound": "Os(C5Me5)(C11H11)", "formula": "C21H26Os", "g_per_mol": 468.7, "ligands_with_charges_guessed_from_their_bond_lengths": {"C5Me5": "Cc1c(C)c(C)[c-](C)c1C, bound by 5 C in the start", "C11H11": "Cc1ccc(C)[c-]2cccc12, bound by 5 C in the start"}, "crystal": "This packing is hypothetical. The start is the measured structure of Ru(C5Me5)(C11H11) (at 293 K, Jones et al., 2002, doi:10.1107/S0108270102008090; COD 2012734), with its Ru replaced by Os. A real crystal of the compound, if there is one, may pack or join in another way, which would probably make it less volatile. As it's used here, it's in P2_1/c and is made of molecules, with 4 C21H26Os in a primitive cell.", "method": "Plane-wave PAW DFT in VASP 6.6.1, at 520 eV, without spin–orbit coupling. rev-vdW-DF2 relaxed the crystal, with its cell and in its starting symmetry unless a mode at Γ proved clearly unstable, and the free molecule. r²SCAN-D4, r²SCAN+rVV10 and, in all but the dearest crystals, PBE0-D4 are single points on those structures. The compound is taken to stay this crystal and to evaporate whole: melting, other crystal forms, the loss of a ligand and decomposition weren't calculated, so a value doesn't show that it can be sublimed. Each molecule is in a cube that keeps it over 9 Å from its images, with a dipole correction. The crystal's k-mesh is 2×2×1 for its energies, in a primitive cell of 8.5×14.0×14.4 Å, and repeats over at least 10.5 Å for its relaxation. PBE0's exact exchange is cut off at 7 Å in both phases. No larger or smaller molecule was tried in the vapour. Its vibrations weren't calculated, so it has no vapour pressure, and the crystal's stability is untested.", "known_errors": ["In a check against measurements, rev-vdW-DF2 met our marks for enthalpies and temperatures, but missed our mark for changes between like compounds. They're mostly halides, carbonyls, cyclopentadienyls and β-diketonates, with no amide or alkoxide. Some vibrations, single points and gases' shapes were redone after its first scores.", "On 69 measured crystals the enthalpy's mean error was 13% in rev-vdW-DF2, 13% in r²SCAN-D4, 19% in r²SCAN+rVV10 and 11% in PBE0-D4, with biases of +8%, +3%, +17% and +3%. Part of that is the measurements', as two of one compound differ by 13% on average, in the 39 that have several. In rev-vdW-DF2 the change between 92 like pairs was off by 14 kJ/mol (81% of its mean size), with the right sign in 40 of the 53 changes of 10 kJ/mol or more.", "On 29, the kelvins at which a measured pressure is reached were off by 8%, 12%, 8% and 12%, in that order of methods, and the pressures by a mean 1.0, 1.6, 1.0 and 1.7 powers of ten. For the 16 metal-organics, hypothetical packings included, log10 of the calculated pressure over the measured one averaged +1.2, +1.9, +0.1 and +2.4, and 9 M(acac)3's entropies of sublimation were 12 to 20% too high, which r²SCAN+rVV10's high enthalpies offset.", "Hypothetical packings were off by 24% in 25 enthalpies and 15% in 6 temperatures, in rev-vdW-DF2. The worst temperature, ZrBr4's, was off by -44%.", "A second DFT program, our DFT code, repeated 44 early crystals' static energies on the same structures. It differed by a mean 1.5% in r²SCAN+rVV10, but was always lower in rev-vdW-DF2: by 4 to 7% for compounds with carbon, and by up to 18% for halides.", "In small crystals, 680 eV (six tested) or finer grids (five) moved the static energies by 0.6% at most. Another 3 Å on the least vacuum and the mesh's least repeat (eleven) moved them by up to 0.3%, or 2% in SbI3. A larger cell for the vibrations moved six crystals' entropies by up to 1.6%, and their lowest optical modes by up to 7%, but in 39 whose first cell had forces of over 0.04 eV/Å it moved the entropy by up to 6%, and in 17 of those a low mode by 10 to 58%. ", "For a random 30 early molecules of over 35 atoms, a longer search of the gas's shapes, from another seed, gained at most 0.6 kJ/mol (0.3% of the static energy). "], "spin": {"net_unpaired_electrons": "0", "about": "No other spin of the crystal's own molecule was calculated."}, "sublimation": [{"change": "Os(C5Me5)(C11H11), crystal → Os(C5Me5)(C11H11), gas", "static_energy_kJ_per_mol": {"rev-vdW-DF2": 122.3, "r²SCAN-D4": 109.8, "r²SCAN+rVV10": 128.1, "PBE0-D4": 104.7, "range": "23.4 kJ/mol, 20% of their mean size"}, "enthalpy_at_298_K_kJ_per_mol_guessed_as_2RT_less": {"rev-vdW-DF2": 117.3, "r²SCAN-D4": 104.8, "r²SCAN+rVV10": 123.2, "PBE0-D4": 99.7, "range": "23.5 kJ/mol, 21% of their mean size"}}], "parts_of_the_first_static_energy_kJ_per_mol": {"parting_the_rigid_molecules_in_rev-vdW-DF2": 126.1, "their_relaxing_in_the_gas_in_rev-vdW-DF2": -3.8, "the_D4_term_of_r²SCAN-D4": 77.8, "the_D4_term_of_PBE0-D4": 125.4}, "in_rev-vdW-DF2": {"mean_bonds_Å": {"relaxed_crystal": {"Os–C": 2.202}, "gas": {"Os–C": 2.203}}, "crystal": {"density_g_per_cm3": 1.839, "short_contacts_between_molecules_Å": {"C···H": 2.62, "H···H": 2.21, "C···C": 3.42}, "space_group": "P2_1/c", "hall_symbol": "-P 2ybc", "cell_Å_and_degrees": [8.479, 13.96, 15.878, 90.0, 115.771, 90.0], "fractional_sites": "Os 0.7906 0.2938 0.7593; C 0.8277 0.0517 0.8908; C 0.7545 0.0167 0.7969; C 0.9339 0.1313 0.9188; C 0.7819 0.0618 0.7272; C 0.0068 0.1705 0.0161; C 0.7052 0.0266 0.6282; C 0.7310 0.5204 0.6881; C 0.4900 0.3608 0.5501; C 0.7826 0.4693 0.8971; C 0.3958 0.2049 0.6745; C 0.5656 0.2759 0.8833; C 0.0511 0.2842 0.7601; C 0.0674 0.2658 0.8529; C 0.9377 0.2124 0.6978; C 0.9696 0.1796 0.8492; C 0.8895 0.1461 0.7526; C 0.6639 0.4335 0.7170; C 0.5533 0.3606 0.6539; C 0.6849 0.4111 0.8105; C 0.5069 0.2926 0.7084; C 0.5877 0.3244 0.8053; H 0.7974 0.0140 0.9425; H 0.6712 0.9530 0.7798; H 0.9495 0.1348 0.0581; H 0.9805 0.2482 0.0141; H 0.1503 0.1620 0.0528; H 0.6188 0.9646 0.6185; H 0.8090 0.0048 0.6075; H 0.6284 0.0835 0.5789; H 0.8420 0.5527 0.7475; H 0.6278 0.5757 0.6589; H 0.7762 0.5033 0.6344; H 0.3725 0.4064 0.5154; H 0.4549 0.2884 0.5207; H 0.5908 0.3887 0.5304; H 0.8491 0.4229 0.9587; H 0.6937 0.5174 0.9115; H 0.8833 0.5141 0.8902; H 0.2681 0.2134 0.6766; H 0.4612 0.1422 0.7180; H 0.3705 0.1879 0.6019; H 0.6553 0.3055 0.9519; H 0.5919 0.1983 0.8847; H 0.4303 0.2842 0.8757; H 0.1128 0.3429 0.7403; H 0.1448 0.3076 0.9153; H 0.9005 0.2069 0.6233"}, "gas": {"Os(C5Me5)(C11H11)": {"search": "The learned potential OrbMol-v2 relaxed 24 shaken starts, with any groups turned, and no other isomer tried. DFT relaxed the shape that it has in the crystal's start, and the potential's lowest. The first ended lower, by 3.1 kJ/mol. One ring was then turned halfway to its next atom and it was relaxed again, which gained under 0.3 kJ/mol, if anything.", "ligand_atoms_at_bonding_distance": "Os has 10 C", "dipole_D": 1.32, "structure_Å": "Os 0.080 -0.136 0.427; C 0.424 2.376 -2.615; C -0.963 2.533 -2.307; C 1.355 2.019 -1.668; C -1.465 2.338 -1.041; C 2.811 1.836 -1.976; C -2.917 2.484 -0.700; C 0.289 -2.611 2.625; C -2.575 -1.883 1.395; C 2.455 -2.452 0.275; C -2.158 -1.226 -1.738; C 0.914 -1.574 -2.422; C 0.590 1.385 1.944; C 1.564 1.427 0.886; C -0.705 1.684 1.391; C 0.884 1.819 -0.329; C -0.530 1.980 -0.014; C 0.027 -2.164 1.222; C -1.271 -1.839 0.662; C 1.007 -2.097 0.155; C -1.091 -1.559 -0.745; C 0.318 -1.719 -1.059; H 0.751 2.541 -3.646; H -1.649 2.813 -3.112; H 3.015 1.975 -3.046; H 3.147 0.824 -1.687; H 3.433 2.550 -1.410; H -3.517 2.714 -1.592; H -3.078 3.287 0.040; H -3.309 1.555 -0.249; H 1.306 -2.344 2.948; H 0.185 -3.708 2.717; H -0.417 -2.149 3.331; H -3.016 -2.895 1.358; H -3.304 -1.185 0.958; H -2.449 -1.612 2.453; H 3.065 -1.906 -0.460; H 2.614 -3.533 0.104; H 2.846 -2.212 1.274; H -2.436 -2.112 -2.337; H -1.823 -0.441 -2.435; H -3.068 -0.860 -1.241; H 2.004 -1.435 -2.371; H 0.494 -0.703 -2.951; H 0.720 -2.470 -3.039; H 0.798 1.168 2.989; H 2.632 1.254 0.996; H -1.638 1.737 1.947"}}}, "run_times": ["r²SCAN single point on a molecule, to choose its spin, in VASP (48 atoms): 58 s on 16 vCPUs (AMD EPYC).", "rev-vdW-DF2 relaxation of a crystal and its cell in VASP (192 atoms): 1,890 s on 16 vCPUs (AMD EPYC).", "single points on a crystal, up to r²SCAN+rVV10, in VASP (192 atoms): 756 s on 16 vCPUs (AMD EPYC).", "single points on a crystal, up to PBE0, in VASP (192 atoms): 2,683 s on 16 vCPUs (AMD EPYC).", "rev-vdW-DF2 single point on a molecule in its crystal's shape, in VASP (48 atoms): 127 s on 16 vCPUs (AMD EPYC).", "a search of a molecule's shapes, with the learned potential OrbMol-v2 (48 atoms): 120 s on 8 vCPUs (Intel Xeon).", "rev-vdW-DF2 relaxation of a molecule in VASP, 3 runs (48 atoms): 810 to 1,233 s each on 16 vCPUs (AMD EPYC).", "single points on a molecule, up to r²SCAN+rVV10, in VASP (48 atoms): 317 s on 16 vCPUs (Intel Xeon).", "single points on a molecule, up to PBE0, in VASP (48 atoms): 226 s on 16 vCPUs (Intel Xeon)."]}